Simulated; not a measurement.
{"formula": "RbHfSe2F", "space_group": "P2_1/m", "property": "refractive index and optical absorption", "method": {"name": "r²SCAN+rVV10 by independent particles, moved to HSE06's gap, without excitons, local fields, phonons or spin–orbit coupling", "program": "dft", "known_error": "In our tests on 54 crystals with direct gaps over 1.2 eV, it missed the refractive index measured below the gap by 3% on average, while Abbe numbers were about a quarter too high, and absorption near the edge was often only half the measured."}, "notes": ["The onsets share the error of HSE06's gap. In our tests on 150 semiconductors to which it gave 1 to 4 eV, HSE06 missed the measured gap by 0.3 eV on average, and was up to about 1 eV too narrow in ionic ones.", "The remaining notes are on the crystal's structure and ground state.", "The gap in r²SCAN+rVV10 is typically 20 to 30% too narrow, by our tests."], "caution": "Some of these results are doubtful; see the notes after them.", "structure": {"cell": {"a": 7.849, "b": 3.86, "c": 9.106, "beta": 108.24}, "sites": [["Rb", "2e", 0.1877, 0.25, 0.3012], ["Hf", "2e", 0.3304, 0.25, 0.8232], ["Se", "2e", 0.6494, 0.25, 0.3655], ["Se", "2e", 0.6909, 0.25, 0.9706], ["F", "2e", 0.066, 0.25, 0.7553]], "relaxed_in": "r²SCAN+rVV10", "starting_structure": "a guess, made by putting other elements into a known structure and scaling its cell"}, "values": {"refractive_index_at_long_wavelengths": 2.28, "electronic_permittivity": 5.19, "refractive_index_at_589_nm": 2.54, "refractive_index_at_589_nm_by_polarisation": {"nearly perpendicular to the bc plane": 2.09, "at 5° from c": 2.41, "along b": 3.02}, "birefringence_at_long_wavelengths": 0.536, "birefringence_at_589_nm": 0.924, "abbe_number": null, "onset_of_direct_absorption_at_1_per_μm_eV": 2.5, "onset_above_band_gap_eV": 0.36, "onset_of_direct_absorption_at_10_per_μm_eV": 2.57, "direct_absorption_at_589_nm_per_μm": 0, "efficiency_of_an_ideal_solar_cell_0.5_μm_thick_by_direct_absorption_percent": 11.0}, "ground_state": {"method": "r²SCAN+rVV10", "program": "dft", "energy_above_hull_meV_per_atom": 0, "magnetic_order": "none"}, "notes_on_the_results": {"notes": ["Every transition is moved up by 0.45 eV, which makes the least direct gap 2.15 eV, as in HSE06. That is also its band gap.", "The transition across r²SCAN+rVV10's least direct gap, at Γ, is forbidden or nearly so: its Kane energy 2|p|²/m is under 0.01 eV. The first transition at that point whose mean Kane energy is 1 eV or more lies 0.38 eV higher.", "Direct absorption that is under 1 per μm, but can still matter in a thick piece, begins at the least direct gap of 2.15 eV.", "Some polarisation reaches 1 per μm at 2.49 eV, and at 3.72 eV all of them do, a spread of 1.23 eV. The first polarisation lies along b and the last nearly perpendicular to the bc plane, 90° apart.", "Up to 9 eV, the mean ε₂, smoothed by 0.1 eV, has 6 peaks, of which the lowest in energy and the most prominent are 4.2 at 3.0 eV, 4.9 at 4.0 eV, 5.1 at 4.7 eV and 5.2 at 5.9 eV.", "The mean index rises by 0.7265 from 656 to 486 nm, for an Abbe number of 2.1, which doesn't count, since the crystal absorbs at or near those wavelengths.", "Sunlight (AM1.5G) offers 11.6 mA/cm² above the band gap of 2.15 eV, of which a film 500 nm thick on a mirror, with no reflection at its front, absorbs 6.5. With only the radiative loss of a perfect absorber with that gap, a film's efficiency would be 11.0%.", "Spin–orbit coupling, which is left out, narrows the least direct gap by 0.09 eV, and may move the onsets by as much. The absorption at 589 nm could then be much stronger."]}, "run_times": {"this_property": ["HSE06 single point with band energies (10 atoms, 48 k-points, bands at 2 k-points): 38 s on 16 vCPUs (Intel Xeon).", "r²SCAN+rVV10 single point with independent-particle optics (10 atoms, 60 k-points, 30-point k-mesh for the optics, 132 bands, k·p interpolation between the k-points): 2.0 min on 4 vCPUs (Intel Xeon).", "r²SCAN+rVV10 single point with independent-particle optics (10 atoms, 60 k-points, 1 k-point for the optics, 29 empty bands): 48 s on 4 vCPUs (Intel Xeon).", "Together these used 21 vCPU-minutes."]}}